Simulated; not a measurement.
{"property": "migration barrier of a dopant or an impurity", "host": "BAs", "host_structure": "zinc-blende", "guest": "F", "defect": "interstitial F", "charge": -1, "unpaired_electrons": 0, "choice_of_charge": "A rough first look in r²SCAN tried the charges +1 and −1. This one was taken as the lowest of those over part of the gap. It needn't be the stable one at a given Fermi level.", "definition": "The highest point of the lowest path that was found on which the guest can travel without end in at least one direction, counted from the defect's lowest form (a form is a relaxed local minimum), at a fixed charge and spin. As for diffusion in equilibrium, the path needn't pass through that form, though a guest that starts there has to get out of it first. The guest may take a host atom's site while that atom stays beside it (within 3.3 Å for the lowest form, unless the path has a lower one, and about 4.7 Å on the way, or 0.3 Å more in the larger cell). It leaves out the energy to form the defect, and any trapping at others.", "method": "Plane-wave PAW DFT in our DFT code, on the host's r²SCAN lattice, with the supercell fixed and all atoms free. Forms were relaxed from many starts and joined by climbing-image elastic bands, in r²SCAN at 420 eV, in 64 sites with 2×2×2 k-points. The search then went on from its low forms and hops in 216 sites with one mean-value k-point. In all it took 83 relaxations and 63 bands in r²SCAN. r²SCAN's barrier is from single points on the deciding structures, at 520 eV with 2×2×2 k-points. HSE06's adds to each of those the change from r²SCAN to HSE06 in the 64-site cell, where both relaxed the forms and the bands. HSE06 had no search of its own. The barrier has no spin polarisation. Single points at 420 eV, with the searches' k-points, then tested the lowest form and the highest saddle against r²SCAN's triplet and, if that lay under 2.5 eV above, against a start with opposite spins. Warnings about magnetism can come from those. A charged cell has a uniform background, and no correction, which would nearly cancel in a barrier. There is no zero-point, thermal, spin–orbit or added dispersion term.", "known_errors": "Against measured barriers of interstitials, r²SCAN missed 13 in covalent semiconductors, mostly silicon, by 0.11 eV on average (at worst 0.75 too low); 5 of H, Li and He in TiO₂, SnO₂ and In₂O₃ by 0.42 eV on average (at worst 1.15 too low); and 10 loosely measured ones, most in nitrides, by 0.43 eV on average (at worst 1.15 too low). HSE06 did about as well. None was of a halogen or in HfO₂, ZrO₂ or Al₂O₃, and a measured barrier can include trapping or be along a harder direction. The search can miss a lower form or path. A second one, with other random starts and twice the effort, moved 3 of 97 barriers by over 0.1 eV. VASP, on the same structures, came within 0.02 eV of 18 r²SCAN barriers of closed-shell defects in hosts with a gap, on average, and 0.11 at worst.", "migration_barrier_eV": {"r2SCAN": 0.84, "HSE06": 0.89}, "r2SCAN_barrier_is_for_travel": "in all three dimensions", "directions": {"about": "These are r²SCAN's as relaxed, and those by extent count from form A. Directions and planes are in the conventional cell, and stand for their equivalents, which together may span more dimensions than one path does. All but the lowest had a lighter search, and so are upper bounds.", "r2SCAN_barriers_by_extent_of_travel_eV": {"in all three dimensions": 0.82}}, "path": {"about": "Structures and energies here are r²SCAN's as relaxed, before the final single points, and energies count from form A. A letter stands for all of a form's copies by symmetry, and a hop may be taken either way. Up to five of the lowest forms are listed, with those on the path. Other atoms than those named may lie well off their sites.", "forms": {"A": {"r2SCAN_energy_eV": 0.0, "is": "F between the sites. Nearest to the guest are 4 As at 2.13 Å and 6 B at 2.45 Å."}, "B": {"r2SCAN_energy_eV": 0.14, "is": "F between the sites. Nearest to the guest are 4 B at 2.12 Å and 6 As at 2.44 Å."}, "C": {"r2SCAN_energy_eV": 0.29, "is": "F between the sites. Nearest to the guest are 1 B at 1.37 Å."}}, "hops": [{"hop": 1, "between": ["B", "C"], "largest_moves": "F by 2.2 Å", "r2SCAN_energies_along_it_eV": [0.15, 0.44, 0.82, 0.58, 0.33, 0.3, 0.3], "is_the_highest": true}], "a_sequence_of_hops_that_repeats": [1, 1], "at_the_highest_saddle": "Nearest to the guest are 1 B at 1.42 Å.", "r2SCAN_top_of_the_lowest_path_found_that_passes_through_A_as_relaxed_eV": 0.96}, "r2SCAN_as_relaxed_by_sites_in_the_supercell_eV": {"64": 0.99, "216": 0.82, "64, for the larger cell's form and saddle": 0.99}, "structures": {"about": "The cells are the host's r²SCAN ones. The atoms are those within 4.5 Å of the guest, in Å from it, as r²SCAN relaxed them. The saddle needn't lie beside the lowest form.", "space_group": "F-43m (216)", "conventional_cell_ang": [[4.784, 0.0, 0.0], [0.0, 4.784, 0.0], [0.0, 0.0, 4.784]], "supercell_ang": [[0.0, -14.351, 0.0], [-14.351, 0.0, 0.0], [0.0, 0.0, -14.351]], "lowest_form": ["F 0.00 0.00 0.00", "As -1.23 1.23 1.23", "As -1.23 -1.23 -1.23", "As 1.23 -1.23 1.23", "As 1.23 1.23 -1.23", "B -2.45 0.00 0.00", "B 0.00 0.00 -2.45", "B 0.00 2.45 0.00", "B 0.00 -2.45 0.00", "B 0.00 0.00 2.45", "B 2.45 0.00 0.00", "As -3.60 1.20 -1.20", "As -1.20 3.60 -1.20", "As -1.20 1.20 -3.60", "As -3.60 -1.20 1.20", "As 1.20 3.61 1.20", "As 1.20 -1.20 -3.61", "As -1.20 -1.20 3.61", "As -1.20 -3.61 1.20", "As 1.20 1.20 3.61", "As 1.20 -3.61 -1.20", "As 3.61 1.20 1.20", "As 3.61 -1.20 -1.20", "B -2.39 2.39 -2.39", "B -2.39 -2.39 2.39", "B 2.39 2.39 2.39", "B 2.39 -2.39 -2.39", "B -2.42 -2.42 -2.42", "B -2.42 2.42 2.42", "B 2.42 2.42 -2.42", "B 2.42 -2.42 2.42"], "highest_saddle": ["F 0.00 0.00 0.00", "B -0.19 0.99 -0.99", "As -2.18 -0.49 0.49", "B -0.74 -1.56 1.56", "As 0.74 -0.30 -2.28", "As 0.74 2.28 0.30", "B 1.80 -1.51 -0.93", "B 1.80 0.93 1.51", "As 0.54 -0.31 2.68", "As 0.54 -2.68 0.31", "As 2.97 -0.30 0.30", "As -1.75 1.99 -1.99", "B -3.13 0.86 1.59", "B -3.13 -1.59 -0.86", "B -0.60 -1.50 -3.29", "B -0.60 3.29 1.50", "As -1.82 2.06 2.68", "As -1.82 -2.68 -2.06", "B 1.89 0.91 -3.39", "B 1.89 3.39 -0.91", "B -0.62 -3.90 -0.88", "B -0.62 0.88 3.90", "As 3.01 2.10 -2.10", "As -1.85 -2.76 2.76", "B 4.18 0.89 -0.89", "B -2.98 0.85 -3.23", "B -2.98 3.23 -0.85"]}, "warnings_in_any_run_including_those_set_aside": {"cutoff_below_recommended": "The cutoff of 420 eV is below the recommended 500 eV.", "neb_end_point": "The last end point has a residual force of 0.108 eV/Å, so the barrier from this end point is underestimated.", "barrier_in_doubt": "The path is highest at an end point, so it has no barrier, to the accuracy of force_tolerance.", "lost_moment": "An atom or the cell lost its initial magnetic moment."}, "run_times": ["a first look at one charge, with several r²SCAN relaxations side by side, in our DFT code (65 atoms): 224 s on 16 vCPUs (AMD EPYC).", "a stretch of the search, which is many r²SCAN relaxations and elastic bands, in our DFT code, 4 runs (65 to 217 atoms): 1,783 to 6,161 s each on 16 vCPUs (AMD EPYC, Intel Xeon).", "r²SCAN single point, in our DFT code, 2 runs (65 atoms): 34 to 48 s each on 16 vCPUs (AMD EPYC).", "r²SCAN single point, at the higher cutoff and on the finer mesh, in our DFT code, 4 runs (217 atoms): 187 to 270 s each on 16 vCPUs (AMD EPYC).", "relaxations in r²SCAN and then in HSE06, in our DFT code, 2 runs (65 atoms): 107 to 113 s each on 16 vCPUs (AMD EPYC).", "elastic bands in r²SCAN and then in HSE06, with their ends' relaxations, in our DFT code, 2 runs (65 atoms): 551 to 680 s each on 16 vCPUs (AMD EPYC).", "HSE06 single point, in our DFT code (65 atoms): 108 s on 16 vCPUs (AMD EPYC).", "r²SCAN single points that test a closed shell against spin-polarised states, in our DFT code (217 atoms): 464 s on 16 vCPUs (AMD EPYC).", "r²SCAN and HSE06 single points that test a closed shell against spin-polarised states, in our DFT code, 2 runs (65 atoms): 588 to 622 s each on 16 vCPUs (AMD EPYC)."]}